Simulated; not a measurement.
{"formula": "Ba2Zn5Ge3", "space_group": "Ibam", "property": "optical response and colour of a metal", "method": {"name": "r²SCAN", "program": "dft", "known_error": "In our tests on 21 metals, its reflectance near 633 nm missed the measured one by 4 percentage points in the median, but by 19 to 28 in copper, TiN and AuAl₂, and in an earlier test by 38 in VN."}, "notes": ["The spectrum is that of independent particles, without local fields or spin–orbit coupling. The free electrons' damping isn't calculated, but taken as 0.1 eV. The transitions between bands are smeared by 0.1 eV, and their lifetimes, which would smooth peaks and dips, are left out.", "A reflectance is a flat surface's at normal incidence, and the colour is that of its mirror reflection in daylight. They and ε are means over polarisations. The film is free-standing and has that mean ε, and the sunlight is AM1.5G. The sphere is far smaller than the wavelength, and a value for a range is a mean over photon energy. The dip is the lowest clear local minimum from 390 to 750 nm, and its place is only rough.", "The lowest plasmon is taken as the first energy at which ε₁ rises through zero with an ε₂ under 2, or under 5 if that zero is sharp. The strongest peak of energy loss can lie far higher. Over 8 eV ε₁ often grazes zero, so the plasmon can be many eV wide, and another zero could have counted. Its energy hasn't been tested against measurement."], "values": {"unscreened_plasma_energy_of_free_electrons_eV": 3.29, "least_unscreened_plasma_energy_over_polarisations_eV": 2.7, "polarisation_of_plasmon_and_onset": "along c", "lowest_plasmon_eV": 11.76, "interband_onset_eV": null, "reflectance_percent": {"450 nm": 54, "550 nm": 52, "633 nm": 49, "650 nm": 48}, "permittivity_at_633_nm": {"ε1": 6.0, "ε2": 19}, "dip_in_reflectance": {"wavelength_nm": 670, "reflectance_percent": 48}, "interband_ε2": {"0.5 eV": 57, "0.75 eV": 45, "1 eV": 26, "1.25 eV": 19, "1.5 eV": 17, "2 eV": 20, "3 eV": 17, "5 eV": 6.9}, "colour_CIELAB": {"L*": 77, "a*": -3, "b*": -2, "C*": 3}, "sunlight_absorbed_by_an_opaque_piece_percent": 45, "daylight_through_a_10_nm_film_percent": 21, "width_of_hyperbolic_range_eV": 0.0, "absorption_of_a_small_sphere_in_water_um2_per_um3": {"400 to 700 nm": 13, "700 to 1350 nm": 6.4}, "mean_interband_ε2_from_800_to_2500_nm": 31}, "structure": {"cell": {"a": 10.744, "b": 12.753, "c": 6.286}, "sites": [["Ba", "8j", 0.2423, 0.3759, 0], ["Zn", "4a", 0, 0, 0.25], ["Zn", "8g", 0, 0.2372, 0.25], ["Zn", "8j", 0.1196, 0.6275, 0], ["Ge", "4b", 0.5, 0, 0.25], ["Ge", "8j", 0.1346, 0.1236, 0]], "relaxed_in": "r²SCAN", "starting_structure": "a calculated one from the Alexandria database"}, "ground_state": {"method": "r²SCAN", "program": "dft", "energy_above_hull_meV_per_atom": 16, "magnetic_order": "none"}, "notes_on_the_results": {"notes": ["The free electrons' plasma energy is 3.29 eV (2.7 along a, 3.5 along b and 3.6 along c). The plasmon is given for light polarised along c, where the crystal conducts best. That polarisation's ε₁ first rises through zero at 1.60 eV, but with an ε₂ of 14 that is too damped to count as a plasmon. The lowest zero that is sharp, or has little loss, is the plasmon at 11.76 eV.", "Up to 8 eV, the mean ε₂ of the transitions between bands has a local peak of 23 at 2.3 eV. For light polarised along c, the ε₂ of the transitions between bands is already over 1 at 0.3 eV, the lowest energy that is looked at, so no onset is given. A clear window, in which it stays under 1 just above the plasmon, is looked for only where the plasmon lies under 5 eV.", "At 633 nm, depending on the polarisation, it reflects 51% along a, 52% along b and 45% along c, a contrast of 7 points.", "The absorption of a small sphere of it in water has no strong, clear peak between 0.5 and 5 eV, but rises to 77 μm² per μm³ by 5 eV. The sphere's plasmon needs ε₁ near −3.5 and a small ε₂.", "From 2.39 eV to 3.08 eV, ε₁ is negative for one polarisation and positive for another, and that is the widest of several such stretches. But to count as hyperbolic it has to be larger in size than ε₂ in both, and no such range is 0.05 eV wide. Within that stretch it comes nearest at 2.49 eV, where ε is 2.0 + 18i along a, −2.4 + 22i along b and −1.9 + 22i along c."]}, "run_times": {"this_property": ["r²SCAN single point with independent-particle optics (20 atoms, 144 k-points, 265 bands, k·p interpolation between the k-points): 94 s on 16 vCPUs (AMD EPYC)."]}}